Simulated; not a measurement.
{"material": "Pm-3n W(111) on P6₃/mmc Er(0001)", "family": "joints between two conductors", "design": {"substrate": "Er", "film": "W Pm-3n", "fit": 1}, "method": "One abrupt interface between two stoichiometric slabs in vacuum, at 0 K, with the film strained to the substrate. Indices are on the axes of each space group's standard setting. Each crystal was relaxed beforehand in r²SCAN+rVV10 in VASP. The learned potential PET-MAD ranked its faces and endings, and with D3 chose the arrangement, and but for magnetic metals and some other magnets set the film's thinning and inner displacements and each slab's far face, which DFT holds as they are. r²SCAN+rVV10 in our DFT code (PAW, 480 eV, dipole correction) relaxed up to 6 Å on each side of the interface, and the same atoms of each slab alone, for up to three pairs of endings. The values are those of the pair with the highest work of separation less the cost of its two cuts, which is the potential's less what the bare slabs gain in DFT.", "check_against_measurements": {"summary": "The works were compared with published values for 30 pairs. The 6 pairs of solid elements, whose values rest on estimated surface energies, were 0.27 J/m² off (root mean square), but the 24 of a metal on a carbide, nitride or boride, mostly measured as liquid drops and then raised by 28% (the median by which the solid metals' calculated surface energies exceed their liquids' measured surface tensions), were 1.3 J/m² too high on average, and their differences hardly beat predicting none (1.15 against 1.26 J/m²). The work functions of 41 faces, nearly all of elements, were 0.31 eV off, and 0.11 eV too low on average. Works between other compounds, and the distance, are unchecked. About a fifth of the library was added after this comparison: most of its magnets, ordered alloys and semimetals, every crystal of over 24 atoms, and those with Pr, Nd or a noble gas.", "properties": {"work of separation": {"bar": "missed, with an error in a change of 1.18 J/m², against a bar of 0.45 and 1.44 for predicting no change", "least_change_taken_as_resolved": "1.45 J/m²"}, "contact potential": {"bar": "missed, with an error in a change of 0.41 eV, against a bar of 0.30 and 0.82 for predicting no change", "least_change_taken_as_resolved": "0.45 eV"}}}, "known_limit": "Where our DFT code holds a lanthanide's 4f shell in the core, it uses pslibrary's PAW files with an added f projector. That projector was set by agreement with VASP, so a repeat in VASP isn't wholly independent.", "warnings": ["The 4f electrons of Er are held in the core, as for a trivalent atom, by pslibrary's PAW files with an added f projector that was set by agreement with VASP.", "Nothing tests how far the two crystals would react in time, or whether this interface could be grown. Other faces, endings or oxygen contents can give very different values."], "substrate": {"formula": "Er", "space_group": "P6_3/mmc", "lattice_lengths_A": [3.568, 3.568, 5.516], "face": "(0001)", "cells_in_the_ending": 1, "outer_planes_before_relaxing": "Er, Er at 2.8 Å", "bare_work_function_eV": 3.39}, "film": {"formula": "W", "space_group": "Pm-3n", "lattice_lengths_A": [5.037, 5.037, 5.037], "face": "(111)", "cells_in_the_ending": 1, "outer_planes_before_relaxing": "W₃, W at 0.7 Å, W₃ at 1.5 Å, W at 2.2 Å", "note": "The lattice lengths are the unstrained crystal's, and the bare levels the strained film's.", "bare_work_function_eV": 4.49}, "fit": "1 cell of W(111) on 4 of Er(0001), with [1-10] along [11-20], in 44.1 Å² and 52 atoms; the film is strained by +0.2% and +0.2% in the plane and −0.1% along its normal", "values": {"work_of_separation_J_per_m2": 4.26, "shortest_distance_across_A": 2.94, "contact_potential_eV": 1.1}, "standard_errors": {"work_of_separation_J_per_m2": 0.04, "contact_potential_eV": 0.07, "shortest_distance_across_A": 0.09}, "definitions": {"work_of_separation_J_per_m2": "The energy to part the interface into two relaxed slabs, with the film still strained.", "shortest_distance_across_A": "The shortest distance between an atom of the substrate and one of the film.", "contact_potential_eV": "The film's work function less the substrate's, on the bare faces that join.", "standard_errors": "Rough allowances for tied endings, a field in a slab, charge in r²SCAN's bands or a semimetal's gap on the k-mesh. They aren't statistical, and leave out the method's own error."}, "search": ["the learned potential PET-MAD, with D3's dispersion, relaxed 32 placings of 2 pairs of endings, and has a work of separation of 4.25 J/m² for this one", "Er ends, before relaxing and in one cell of its face, in Er, Er at 2.8 Å", "W ends, before relaxing and in one cell of its face, in W₃, W at 0.7 Å, W₃ at 1.5 Å, W at 2.2 Å", "the potential has no spin, and was given Y in place of Er"], "other_endings": ["in the same DFT with W ending in W, W₃ at 0.7 Å, W at 1.5 Å, W₃ at 2.2 Å, which ranks 0.08 J/m² behind: contact potential +0.97 eV and work of separation 4.18 J/m², with a bare work function of 4.35 eV for W and W–Er nearest across (its joined cell's furthest atom, of Er, moved 0.47 Å)", "another pair of endings ties with the first, in this ranking or in the potential's alone, so its values could have come first"], "bonding": "shortest distance across 2.94 Å (W–Er, the film's atom first); contacts within 1.17 times their covalent radii and 0.7 Å of both atoms' shortest: W–Er 40.8 per nm² at 2.94–3.53 Å", "structure": {"cell_A": [[7.137, 0.0, 0.0], [-3.568, 6.181, 0.0], [0.0, 0.0, 38.4]], "symbols": "Er Er Er Er Er Er Er Er Er Er Er Er Er Er Er Er Er Er Er Er W W W W W W W W W W W W W W W W W W W W W W W W W W W W W W W W", "substrate_atoms": 20, "positions_from_the_learned_potential_A": [[1.78, 1.02, 7.11], [0.0, 2.06, 9.89], [1.78, 1.03, 12.77], [0.02, 2.14, 15.6], [1.44, 1.04, 18.89], [0.0, 4.11, 7.11], [-1.78, 5.15, 9.89], [0.0, 4.12, 12.77], [-1.78, 5.16, 15.74], [0.19, 4.42, 18.89], [5.35, 1.02, 7.11], [3.57, 2.06, 9.89], [5.35, 1.03, 12.77], [3.5, 2.05, 15.61], [5.36, 1.03, 18.22], [3.57, 4.11, 7.11], [1.78, 5.15, 9.89], [3.57, 4.12, 12.77], [1.84, 5.11, 15.61], [3.74, 3.81, 18.89], [5.36, 1.04, 31.29], [0.8, 4.48, 30.7], [1.11, 1.55, 30.7], [3.49, 3.27, 30.7], [-1.77, 5.16, 30.12], [2.64, 5.68, 29.42], [-0.86, 2.53, 29.43], [3.61, 1.08, 29.42], [1.8, 3.1, 28.6], [0.89, 0.49, 27.92], [4.5, 3.62, 27.93], [-0.01, 5.18, 27.92], [5.36, 1.04, 27.2], [2.68, 1.55, 26.49], [2.69, 4.64, 26.49], [0.01, 3.1, 26.49], [-1.77, 5.16, 25.76], [4.47, 2.58, 25.02], [0.91, 5.67, 25.02], [0.01, 1.04, 25.02], [1.79, 3.1, 24.3], [-0.88, 3.65, 23.58], [2.66, 0.5, 23.58], [3.61, 5.14, 23.58], [5.36, 1.04, 22.93], [0.94, 4.6, 22.11], [0.93, 1.6, 22.11], [3.52, 3.09, 22.11], [-1.77, 5.16, 21.29], [2.78, 5.87, 20.83], [-1.1, 2.56, 20.83], [3.7, 0.86, 20.82]], "relaxed_positions_A": [[1.78, 1.02, 7.11], [0.0, 2.06, 9.89], [1.78, 1.03, 12.77], [0.02, 2.14, 15.51], [1.44, 1.04, 18.71], [0.0, 4.11, 7.11], [-1.78, 5.15, 9.89], [0.0, 4.12, 12.77], [-1.78, 5.15, 15.6], [0.2, 4.43, 18.71], [5.35, 1.02, 7.11], [3.57, 2.06, 9.89], [5.35, 1.03, 12.77], [3.5, 2.03, 15.52], [5.37, 1.04, 18.01], [3.57, 4.11, 7.11], [1.78, 5.15, 9.89], [3.57, 4.12, 12.77], [1.85, 5.1, 15.51], [3.74, 3.81, 18.71], [5.36, 1.04, 31.04], [0.8, 4.48, 30.45], [1.11, 1.54, 30.45], [3.49, 3.27, 30.45], [-1.77, 5.16, 29.88], [2.64, 5.68, 29.18], [-0.86, 2.53, 29.18], [3.61, 1.08, 29.17], [1.8, 3.1, 28.36], [0.89, 0.49, 27.68], [4.5, 3.62, 27.68], [-0.01, 5.18, 27.68], [5.36, 1.04, 26.95], [2.68, 1.55, 26.24], [2.68, 4.64, 26.24], [0.01, 3.1, 26.24], [-1.77, 5.16, 25.52], [4.47, 2.59, 24.78], [0.9, 5.67, 24.78], [0.02, 1.04, 24.78], [1.79, 3.1, 24.05], [-0.88, 3.65, 23.33], [2.66, 0.51, 23.33], [3.61, 5.14, 23.33], [5.36, 1.04, 22.68], [0.96, 4.61, 21.87], [0.9, 1.62, 21.87], [3.52, 3.06, 21.88], [-1.77, 5.16, 21.11], [2.8, 5.9, 20.56], [-1.14, 2.57, 20.56], [3.72, 0.82, 20.56]], "largest_force_eV_per_A": 0.029}, "run_times": ["structure search with the learned potential PET-MAD and D3 (52 atoms): 133 s on 16 vCPUs (AMD EPYC).", "r²SCAN+rVV10 relaxation of a slab in our DFT code, 5 runs (20 to 52 atoms): 53 to 297 s each on 16 vCPUs (AMD EPYC, Intel Xeon).", "r²SCAN+rVV10 single point of a slab in our DFT code, 5 runs (20 to 52 atoms): 43 to 188 s each on 16 vCPUs (AMD EPYC, Intel Xeon)."]}